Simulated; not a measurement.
{"material": "amorphous SiO₂/largely crystalline HfO₂ with an oxide layer of 75% Ba and 25% Gd", "family": "dipole layers between amorphous silica and largely crystalline hafnia", "design": {"dopant": "Gd", "codopant": "Ba", "share": 75}, "added_cations_1e14_per_cm2": {"Ba": 5.44, "Gd": 1.81}, "method": "Learned potentials made this structure. NEP89 quenched the two films, and PET-MAD relaxed them, and then, with every mass set to 25 u, melted the middle of the stack at 5000 K, held it at 3200 K for 4.5 ps, cooled it to 1400 K in 9 ps and then to 100 K, and relaxed it. r²SCAN in VASP at 420 eV (PAW, Γ point, dipole correction) then relaxed it for up to 12 steps, towards 0.12 eV/Å. Atoms tagged 0 stayed where the potentials put them, and those tagged 2 moved as one body. A threshold shift is the vacuum step of a blank, which is the same stack with a layer of HfO₂, less this stack's. The learned potential is poor for open 4f shells, so it melted Y in place of Gd, and only the DFT relaxation tells the two apart. There Gd is trivalent, with its 4f electrons held in the core, so their levels are left out of the gap. Our DFT code has no PAW file of Eu, Gd or Yb with 4f in the core, so VASP calculated these cells. The undoped ones are our DFT code's.", "check_against_measurements": "This method missed its check: for six elements, differences between mean shifts were 0.32 V off, where 0.25 was allowed and predicting no change gives 0.44. That supports a large change's direction, and not its size. The other quantities are unchecked. No measured shift was compared for Ba. Measured with Gd alone, in other stacks: about −0.35 V from a cap of unknown dose, though +0.11 V without the gate's silicon overlayer (Caraveo-Frescas et al., Applied Physics Letters, 2012).", "limits": "There is no silicon channel, gate metal or fixed charge, and the layer was put at the interface by hand. The potentials have no explicit long-range electrostatics. PET-MAD's energies favour large dipoles more than r²SCAN's do, so it probably exaggerates differences between layers. The slab's free faces can set its gap. The melt's height is fixed by an assumed volume for each oxide, which the added thickness mostly repeats.", "note": "This is one small glass. Its step scatters from glass to glass by 0.6 to 1.2 V, depending on the layer, so only the mean of many is a prediction. A state's shares are of its weight inside VASP's PAW spheres, and another division would give other shares.", "zero_of_the_shifts": "The blank only adds HfO₂ to HfO₂, which should shift nothing, yet its vacuum step lies 0.26 ± 0.05 V from that of the stack with no layer, for an unknown cause. So the zero of these shifts is unsure by about that much, and those from the blank were mostly more negative than the measured ones.", "threshold_shift_of_all_cells_V": {"mean": -1.005, "standard_error": 0.079, "cells": 126, "mean_from_the_stack_with_no_layer": -0.74}, "r2SCAN": {"vacuum_step_hafnia_less_silica_eV": -1.175, "slab_gap_eV": 3.857, "highest_filled_state_shares": {"Si": 0.01, "O": 0.99, "Hf": 0.0, "Ba": 0.0, "Gd": 0.0}, "lowest_empty_state_shares": {"Si": 0.0, "O": 0.15, "Hf": 0.85, "Ba": 0.0, "Gd": 0.0}, "threshold_shift_V": -0.603, "largest_force_left_eV_per_angstrom": 0.34, "dopants": {"Ba": {"effective_coordination_number": 5.96, "oxygen_bond_angstrom": 2.714, "share_of_its_oxygens_on_Si": 0.58, "share_of_its_oxygens_on_Hf": 0.46}, "Gd": {"effective_coordination_number": 6.15, "oxygen_bond_angstrom": 2.319, "share_of_its_oxygens_on_Si": 0.15, "share_of_its_oxygens_on_Hf": 0.85}}, "Si_O_Si_bridges": 44, "oxygens_on_one_Si": 8, "O_O_bonds": 0}, "structure_from_the_learned_potentials": {"cell_angstrom": [10.5, 10.5, 29.0], "elements": "Si O O Si O O O O O O O O O O Si O O O O Si O Si O Si O O O Si O O Si O Si Si O O O O O Si O O Si Si Si Si Si O O O O O O Si Si O O O Si Si Si Si O O O O O O Si Si O O O O O Hf O O Hf Hf O O O Hf Hf O Hf O Hf O O Hf O O O O O O O O O O Hf Hf O Hf O Hf Hf Hf O O Hf O O O O O O O O Hf O O O O O O Hf O O Hf O Hf Hf O Hf O Hf Hf Hf O O O O Ba O O O O O O Ba Ba O Gd O Ba Ba Gd Ba", "tags": "01100000110010110111111101010010011001101110101111100110110000110000011012222112121222122211122222122121112111112111221112112121122211112221212211111111111111111", "positions_angstrom": [[5.218, 5.362, 7.767], [0.3, 5.405, 14.01], [10.281, 1.938, 9.012], [4.324, 3.213, 5.878], [1.137, 1.319, 5.694], [6.629, 0.207, 5.896], [0.399, 10.289, 7.848], [4.559, 6.758, 7.208], [4.072, 3.925, 11.256], [3.24, 1.719, 12.483], [2.836, 3.386, 5.236], [2.194, 7.564, 6.424], [0.737, 8.037, 9.754], [7.838, 1.337, 8.013], [1.097, 2.887, 9.015], [9.299, 6.119, 9.872], [4.456, 1.588, 6.007], [9.179, 9.483, 9.693], [4.714, 9.832, 12.697], [0.419, 10.046, 13.574], [5.292, 5.39, 9.384], [4.269, 9.988, 9.226], [3.313, 0.048, 10.31], [7.1, 2.306, 11.662], [0.028, 6.51, 5.275], [10.024, 10.314, 12.178], [10.154, 7.907, 7.429], [10.355, 7.026, 10.717], [5.563, 3.87, 5.002], [4.366, 4.037, 7.3], [2.796, 2.974, 11.555], [4.326, 9.26, 6.055], [7.028, 4.199, 5.704], [9.546, 4.874, 8.864], [9.347, 7.845, 11.69], [3.38, 8.829, 8.42], [7.637, 2.713, 5.912], [5.488, 9.267, 10.18], [5.877, 1.248, 11.425], [1.472, 2.885, 5.972], [0.956, 6.21, 11.543], [7.402, 9.641, 11.871], [5.866, 10.138, 11.5], [0.607, 7.782, 6.106], [1.473, 5.386, 12.939], [0.201, 0.11, 6.226], [8.955, 9.416, 11.351], [5.566, 6.054, 11.955], [2.018, 9.755, 13.019], [7.501, 2.487, 13.19], [10.048, 8.922, 14.349], [1.792, 2.91, 7.564], [9.182, 0.542, 5.915], [5.4, 4.839, 10.949], [8.682, 2.123, 9.157], [9.522, 5.233, 7.325], [8.43, 3.731, 9.055], [2.125, 2.521, 10.168], [10.381, 8.952, 8.661], [7.81, 1.194, 6.412], [5.103, 0.162, 6.448], [3.623, 8.076, 6.994], [0.528, 4.385, 9.289], [8.259, 1.722, 10.66], [5.194, 0.178, 8.056], [0.514, 9.245, 5.391], [6.644, 5.122, 6.999], [0.252, 3.848, 5.499], [9.777, 5.136, 5.738], [3.33, 0.262, 13.221], [1.738, 3.846, 12.417], [8.309, 4.967, 5.016], [5.644, 2.291, 18.746], [5.442, 8.5, 22.173], [5.443, 5.781, 21.989], [1.945, 7.036, 23.571], [1.944, 5.782, 21.989], [0.133, 4.595, 20.347], [8.901, 5.971, 19.743], [5.44, 1.78, 23.562], [7.176, 10.216, 20.214], [3.69, 0.487, 23.927], [1.797, 4.618, 18.328], [7.191, 9.618, 22.459], [0.192, 4.373, 22.477], [1.939, 3.255, 22.18], [3.692, 8.74, 18.079], [7.188, 2.927, 23.997], [8.939, 1.78, 23.565], [8.941, 3.258, 22.184], [7.554, 9.08, 16.192], [3.759, 3.35, 18.562], [3.65, 1.935, 20.156], [7.191, 8.182, 23.993], [1.935, 0.532, 21.976], [8.946, 5.786, 21.995], [8.938, 0.533, 21.976], [1.944, 8.502, 22.173], [1.922, 10.033, 18.068], [0.189, 2.927, 23.998], [5.44, 0.529, 21.975], [3.687, 4.882, 20.245], [3.691, 4.37, 22.469], [1.97, 0.714, 19.848], [8.89, 7.344, 17.988], [5.608, 5.918, 19.871], [3.693, 8.184, 23.992], [1.767, 5.848, 19.903], [7.164, 3.538, 18.117], [0.107, 3.244, 18.513], [2.263, 7.438, 18.791], [7.056, 3.116, 16.247], [5.442, 7.034, 23.572], [9.0, 4.612, 18.23], [3.637, 9.849, 20.277], [5.255, 10.09, 18.155], [7.188, 0.486, 23.932], [3.695, 5.739, 23.944], [3.603, 0.644, 14.754], [6.647, 3.779, 11.097], [0.206, 1.852, 20.023], [3.692, 9.618, 22.455], [7.208, 4.566, 20.262], [0.083, 7.098, 19.968], [7.193, 5.739, 23.949], [5.422, 4.769, 18.214], [8.943, 8.505, 22.181], [0.307, 9.824, 20.325], [9.107, 0.598, 19.849], [5.442, 3.254, 22.178], [0.2, 5.74, 23.952], [1.938, 1.78, 23.564], [2.03, 2.122, 18.382], [5.258, 0.662, 19.851], [9.081, 7.863, 15.839], [0.128, 2.531, 16.686], [0.193, 9.62, 22.457], [0.187, 0.485, 23.932], [8.945, 7.037, 23.577], [0.294, 8.503, 18.503], [7.191, 4.372, 22.474], [3.826, 8.032, 16.302], [3.689, 2.928, 23.993], [0.196, 8.183, 23.991], [2.818, 6.119, 13.398], [2.102, 6.034, 16.039], [3.54, 3.07, 16.574], [8.522, 2.086, 18.658], [5.111, 7.524, 18.834], [7.286, 7.128, 20.05], [9.261, 9.907, 18.268], [0.59, 0.808, 14.548], [8.434, 5.141, 13.08], [8.685, 1.197, 15.679], [7.928, 6.609, 14.919], [1.979, 1.384, 16.276], [0.492, 7.864, 16.649], [3.311, 7.714, 11.296], [5.685, 7.966, 14.666], [7.136, 8.717, 18.436], [5.112, 3.0, 14.651]]}, "structure_after_r2SCAN": {"cell_angstrom": [10.5, 10.5, 29.0], "elements": "Si O O Si O O O O O O O O O O Si O O O O Si O Si O Si O O O Si O O Si O Si Si O O O O O Si O O Si Si Si Si Si O O O O O O Si Si O O O Si Si Si Si O O O O O O Si Si O O O O O Hf O O Hf Hf O O O Hf Hf O Hf O Hf O O Hf O O O O O O O O O O Hf Hf O Hf O Hf Hf Hf O O Hf O O O O O O O O Hf O O O O O O Hf O O Hf O Hf Hf O Hf O Hf Hf Hf O O O O Ba O O O O O O Ba Ba O Gd O Ba Ba Gd Ba", "tags": "01100000110010110111111101010010011001101110101111100110110000110000011012222112121222122211122222122121112111112111221112112121122211112221212211111111111111111", "positions_angstrom": [[5.218, 5.362, 7.767], [0.626, 5.471, 14.175], [10.266, 1.968, 8.985], [4.324, 3.213, 5.878], [1.137, 1.319, 5.694], [6.629, 0.207, 5.896], [0.399, 10.289, 7.848], [4.559, 6.758, 7.208], [4.098, 3.978, 11.226], [3.271, 1.78, 12.422], [2.836, 3.386, 5.236], [2.194, 7.564, 6.424], [0.699, 8.061, 9.792], [7.838, 1.337, 8.013], [1.081, 2.916, 9.006], [9.28, 6.174, 9.84], [4.456, 1.588, 6.007], [9.119, 9.488, 9.606], [4.691, 9.899, 12.646], [0.356, 10.221, 13.389], [5.357, 5.365, 9.367], [4.252, 10.006, 9.206], [3.283, 0.086, 10.272], [7.073, 2.312, 11.648], [0.028, 6.51, 5.275], [10.005, 10.415, 11.983], [10.154, 7.907, 7.429], [10.273, 7.056, 10.765], [5.563, 3.87, 5.002], [4.366, 4.037, 7.3], [2.821, 3.037, 11.505], [4.326, 9.26, 6.055], [7.028, 4.199, 5.704], [9.523, 4.909, 8.874], [9.286, 7.943, 11.676], [3.38, 8.829, 8.42], [7.637, 2.713, 5.912], [5.444, 9.277, 10.159], [5.835, 1.303, 11.263], [1.472, 2.885, 5.972], [0.878, 6.27, 11.616], [7.362, 9.71, 11.811], [5.827, 10.202, 11.44], [0.607, 7.782, 6.106], [1.576, 5.468, 12.909], [0.201, 0.11, 6.226], [8.901, 9.477, 11.257], [5.459, 6.213, 11.859], [1.96, 9.869, 12.932], [7.427, 2.198, 13.19], [9.988, 9.14, 14.231], [1.792, 2.91, 7.564], [9.182, 0.542, 5.915], [5.427, 4.914, 10.959], [8.668, 2.162, 9.14], [9.522, 5.233, 7.325], [8.4, 3.765, 9.052], [2.128, 2.564, 10.144], [10.381, 8.952, 8.661], [7.81, 1.194, 6.412], [5.103, 0.162, 6.448], [3.623, 8.076, 6.994], [0.51, 4.41, 9.294], [8.244, 1.775, 10.644], [5.194, 0.178, 8.056], [0.514, 9.245, 5.391], [6.644, 5.122, 6.999], [0.252, 3.848, 5.499], [9.777, 5.136, 5.738], [3.316, 0.309, 13.137], [1.773, 3.919, 12.382], [8.309, 4.967, 5.016], [5.611, 2.446, 18.458], [5.436, 8.634, 21.84], [5.438, 5.915, 21.656], [1.94, 7.169, 23.238], [1.939, 5.916, 21.656], [0.127, 4.732, 20.026], [8.915, 6.11, 19.438], [5.434, 1.914, 23.229], [7.171, 10.324, 19.899], [3.685, 0.621, 23.594], [1.773, 4.769, 18.047], [7.186, 9.751, 22.126], [0.187, 4.506, 22.144], [1.934, 3.389, 21.847], [3.723, 8.922, 17.735], [7.183, 3.061, 23.664], [8.933, 1.914, 23.232], [8.936, 3.392, 21.851], [7.548, 8.96, 15.884], [3.739, 3.49, 18.273], [3.622, 2.057, 19.815], [7.185, 8.315, 23.66], [1.93, 0.665, 21.643], [8.94, 5.92, 21.662], [8.933, 0.667, 21.643], [1.938, 8.636, 21.84], [1.921, 10.184, 17.747], [0.184, 3.06, 23.665], [5.435, 0.663, 21.642], [3.682, 5.008, 19.925], [3.686, 4.504, 22.136], [1.949, 0.844, 19.528], [8.955, 7.457, 17.74], [5.591, 6.057, 19.56], [3.688, 8.317, 23.659], [1.772, 6.014, 19.593], [7.15, 3.662, 17.885], [0.107, 3.403, 18.24], [2.299, 7.603, 18.498], [7.119, 3.218, 16.008], [5.437, 7.167, 23.239], [8.976, 4.736, 17.925], [3.639, 10.001, 19.95], [5.274, 10.261, 17.839], [7.183, 0.619, 23.599], [3.69, 5.872, 23.611], [3.541, 0.715, 14.671], [6.635, 3.844, 11.294], [0.172, 1.962, 19.696], [3.687, 9.752, 22.122], [7.194, 4.69, 19.941], [0.107, 7.227, 19.676], [7.187, 5.872, 23.616], [5.415, 4.921, 17.897], [8.937, 8.638, 21.848], [0.306, 9.944, 20.001], [9.093, 0.697, 19.53], [5.437, 3.388, 21.844], [0.194, 5.873, 23.619], [1.933, 1.914, 23.231], [1.967, 2.296, 18.092], [5.254, 0.801, 19.54], [9.154, 7.82, 15.598], [-0.019, 2.79, 16.367], [0.188, 9.754, 22.124], [0.182, 0.619, 23.599], [8.939, 7.171, 23.244], [0.333, 8.616, 18.196], [7.186, 4.506, 22.141], [4.039, 8.198, 16.006], [3.684, 3.061, 23.66], [0.191, 8.317, 23.658], [2.95, 6.216, 13.234], [2.411, 6.196, 15.878], [3.511, 3.26, 16.297], [8.444, 2.179, 18.403], [5.066, 7.686, 18.597], [7.28, 7.223, 19.727], [9.292, 10.044, 17.913], [0.454, 1.048, 14.287], [9.07, 4.13, 14.364], [8.547, 0.9, 15.647], [8.148, 6.424, 14.774], [1.909, 1.587, 15.983], [0.566, 7.905, 16.386], [3.223, 7.796, 11.182], [5.875, 7.603, 14.187], [7.098, 8.788, 18.107], [5.118, 2.982, 14.403]]}, "run_times": ["melt and quench of 2 cells with the learned potential PET-MAD, 64 runs (161 atoms): 1,948 to 7,378 s each on 4 vCPUs (AMD EPYC, Intel Xeon).", "r²SCAN relaxation in VASP, 126 runs (161 atoms): 1,208 to 7,001 s each on 16 vCPUs (AMD EPYC, Intel Xeon).", "HSE06 single point in VASP, 4 runs (161 atoms): 1,937 to 2,268 s each on 16 vCPUs (AMD EPYC)."]}